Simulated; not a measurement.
{"formula": "Sc8SiSe4S3", "space_group": "R-3m", "property": "Bader charges", "method": {"name": "r²SCAN, with Bader's analysis of the density", "program": "our DFT code", "known_error": "In our tests on over 100 crystals, our DFT code's and VASP's mean charges of an element differed by 0.01 e in the median, and by about 0.3 e at most, in perchlorates, where our DFT code's match a calculation with all the electrons."}, "notes": ["A Bader charge is not an oxidation state: in a salt it's usually smaller, and in an alloy it also counts how the atoms share the space.", "Our own script averages the atoms' charges, and gives any maximum of the density on a bond between two like atoms of a non-metal or metalloid to those atoms.", "Electrons between the atoms, as in an electride, count as an atom's unless the density has a maximum there."], "structure": {"cell": {"a": 7.562, "c": 18.803}, "sites": [["Sc", "6c", 0, 0, 0.2589], ["Sc", "18h", 0.1655, 0.8345, 0.0757], ["Si", "3a", 0, 0, 0], ["Se", "3b", 0, 0, 0.5], ["Se", "9d", 0.5, 0, 0.5], ["S", "9e", 0.5, 0, 0]], "relaxed_in": "r²SCAN", "starting_structure": "a calculated one from the Alexandria database"}, "values": {"mean_charges_e": {"Sc": 1.61, "Si": -2.06, "Se": -1.45, "S": -1.67}, "mean_basin_volumes_Å3": {"Sc": 11.2, "Si": 28.6, "Se": 29.0, "S": 25.4}}, "ground_state": {"method": "r²SCAN", "program": "our DFT code", "energy_above_hull_meV_per_atom": 22, "magnetic_order": "none"}, "run_times": {"this_property": ["Our DFT code, r²SCAN single point with Bader charges (16 atoms, 9×9×9 k-mesh): 21 s on 16 vCPUs (AMD EPYC)."]}}